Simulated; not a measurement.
{"fragment": "Cu(dmap)2", "formula": "CuC10H24N2O2", "covered_by": "dmap*, 3 in the cell, or 1.6 a nm²", "abbreviations": {"dmap": "1-dimethylamino-2-propoxide, C5H12NO"}, "face": "θ-CuAl₂(001)", "about": "Part of a network of reactions for the thermal atomic layer deposition of CuAl2 on itself. The slab was cut from the crystal at rev-vdW-DF2's lattice (a = 6.044, c = 4.870 Å), and is 7.1 Å thick, with its lowest 55% of atoms held and Al outermost. In rev-vdW-DF2 it had the lowest surface energy of 29 endings of 9 low-index faces that aren't polar, each in its smallest cell, at chemical potentials midway between those of the film's equilibria with its two neighbouring solids. In rev-vdW-DF2's tests of this slab with Cl, CO and an adatom, a finer k-mesh than the energies' moved an energy of adsorption by up to 0.07 eV (5.8%), a wider cell (where the site was the same) by 0.02 eV (1.8%), and more held layers by 0.10 eV (8.0%), where the percentages are of those energies' mean size. The film is taken to be this form of the crystal, though it may grow in another, or be amorphous.", "method": "Plane-wave PAW DFT in our DFT code. rev-vdW-DF2 made the structures and vibrations, from starts that learned potentials proposed, and r²SCAN+rVV10, optB88-vdW and RPBE are single points on those structures. optB88-vdW is close kin to rev-vdW-DF2, so their agreement shows little. RPBE has no dispersion, so it binds large fragments too weakly, to the slab and to each other. A star marks what is adsorbed. Energies are electronic, with no zero-point energy unless they say so. PET-MAD ran with D3 dispersion. The slab is Al80Cu30, with its lowest 60 atoms held, in a cell of 1.83 nm² by 27.5 Å, with a dipole correction. Its k-mesh is 2×2 shifted for structures and 3×3 for energies, which are extrapolated from a Gaussian smearing of 0.2 eV. Each energy had a search for lower electronic states. rev-vdW-DF2's also tested for a magnet, and the other methods have spin only where it found one. In a bond or a structure the slab's atoms are marked (s) and the layer's (l), and z is from the slab's highest atom under the layer alone. Atoms count as bonded within 1.22 times the sum of their covalent radii plus 0.1 Å, and hollows of different stacking aren't told apart. Wavenumbers are with the slab held still, so by the reduced mass the stretch of a bond to one of its atoms is too low, by up to about half where that atom is much the lighter. The layer is held still too, so the stretch of a heavy atom's bond to one of its light atoms can be several times too low. The layer's copies are spectators, and whatever the equation names is added to them. Every structure has that same count, which stay whole on the slab but are arranged anew, and its energy is taken against the layer alone, as its own search arranged it, which needn't be the lowest way. What is added can squeeze the spectators into the rest of a small cell, which can cost more than on a wide face at this coverage. Only a metal atom that is added, bare or in a complex, may bond to spectators, and not if one of its ligands is their like. Any other bond to one counts as another species, and so as another step. Whether such a layer would form, or last at a process's temperature, isn't tested here.", "the_layer_alone_in_rev-vdW-DF2": {"copies_by_their_bonds": {"N to 1 Al; O to 2 Al": 3}}, "known_errors": ["Against 9 binding energies of H, O and small molecules on Ru, Rh and Ir, derived from measurements, the mean absolute error was 0.33 eV (29% of the mean size) in rev-vdW-DF2, 0.49 (43%) in r²SCAN+rVV10, 0.33 (29%) in optB88-vdW and 0.29 (25%) in RPBE. In rev-vdW-DF2, all of them were too strong. RPBE's error is mostly that of NH₃ and two alkanes, which it binds too weakly or not at all. In rev-vdW-DF2, 7 differences between them of over 0.2 eV (0.61 on average) were 25% off, and 100% had the right sign. So rev-vdW-DF2 missed our pass mark (0.2 eV and 25%, with differences under 50% off and 85% right in sign). Trends between faces are barely tested. No measured case had a halogen, a precursor or a large ligand, or was on Mo or a compound.", "In all 26 whole reactions that were checked against tabulated enthalpies (of metal halides, carbonyls and RuO₄), all four methods put the way from the gaseous precursor to the film too far uphill, by a mean 1.6 to 1.9 eV a molecule (47% to 57% of the mean size). Their spread doesn't show this error, and how it's shared among the steps is unknown.", "That check is of clean faces. Among spectators only two values were checked, water's binding among O on Ru and CO's barrier to burning among O on Rh (with 0.44 of a layer, against the measured 0.5), and the mean absolute error was 0.18 eV (20% of the mean size) in rev-vdW-DF2, 0.33 (37%) in r²SCAN+rVV10, 0.18 (21%) in optB88-vdW and 0.27 (30%) in RPBE. These are too few for a pass.", "A lower arrangement may exist. A fragment that is no step's reactant has seldom had such a start.", "Of 161 random states and tops on covered faces, a search twice as long from another seed found one lower by over 0.1 eV for 29 (18%), by 1.12 eV at most, and only a higher one for 25. It found one for 1 of the 2 that had none.", "In 14 random cases with no spin in the narrower cells, VASP's r²SCAN+rVV10 gave the saddles' heights over their two ends within 0.008 eV of this program's on average (1.0% of their mean size), and 0.04 eV at worst."], "search": "The learned potential PET-MAD relaxed 56 starts, and then 32 changes to the lowest. The starts brought the free molecule down onto the layer or into a hole in it, or took its poses from the clean face, so a lower form may lie behind a barrier. One more had DFT's state on the clean face, held while the spectators settled. Some were set aside, as it broke up (2 starts). Another learned potential relaxed the lowest again. DFT relaxed 5 of the proposed structures.", "reaction": "Cu(dmap)2(g) → Cu(dmap)2*", "its_energy_eV": {"covered": {"rev-vdW-DF2": -3.39, "r²SCAN+rVV10": -3.18, "optB88-vdW": -3.93, "RPBE": -1.03, "range": "2.90 eV, 101% of their mean size (0.75 eV without RPBE)", "signs": "agree"}, "clean": {"rev-vdW-DF2": -4.84, "r²SCAN+rVV10": -5.05, "optB88-vdW": -5.02, "RPBE": -2.65}}, "rise_from_the_clean_face_eV": {"rev-vdW-DF2": 1.45, "r²SCAN+rVV10": 1.88, "optB88-vdW": 1.09, "RPBE": 1.61, "range": "0.79 eV, 52% of their mean size (0.79 eV without RPBE)", "signs": "agree"}, "entrance": "PET-MAD pressed the molecule through the layer onto the slab and lifted it off in several ways, and DFT relaxed only the highest point of the lowest one or two, with the height of its centre held and springs that keep its bonds from stretching far, which can raise it. A point whose layer then moved by over 0.8 Å is passed over, so the easiest way in may be lower. It lay 6.1 Å from the slab, and at -0.20 eV against the free molecule in rev-vdW-DF2. So no clear barrier over the gas was seen, but the potential may hide one further in.", "in_rev-vdW-DF2": {"bonded": "Cu to 3 Al; O to 1 Al (×2); N to 1 Al", "bonded_on_the_clean_face": "Cu to 4 Al and 1 Cu; O to 1 Al; N to 1 Al; O to 2 Al", "bonds_to_the_slab_Å": {"Cu1–Al(s)": [2.34, 2.52, 2.92], "O8–Al(s)": [1.83], "N12–Al(s)": [2.25], "O27–Al(s)": [1.84]}, "own_bonds_Å": {"C2–C6": 1.53, "Cu1–O8": 2.22, "C6–O8": 1.42, "C6–C9": 1.54, "C9–N12": 1.49, "N12–C13": 1.48, "N12–C17": 1.48, "C21–C25": 1.53, "Cu1–O27": 2.18, "C25–O27": 1.41, "C25–C28": 1.53, "Cu1–N31": 2.16, "C28–N31": 1.48, "N31–C32": 1.48, "N31–C36": 1.47}, "bader_charge_e": -2.08, "bader_charges_e": {"Cu1": -0.33, "C2": 0.02, "C6": 0.53, "O8": -1.32, "C9": 0.26, "N12": -1.08, "C13": 0.28, "C17": 0.27, "C21": 0.01, "C25": 0.55, "O27": -1.31, "C28": 0.3, "N31": -0.94, "C32": 0.29, "C36": 0.32}, "work_function_eV": {"the_layer_alone": 2.04, "with_it": 2.41}, "to_the_nearest_spectators_Å": ["H26–H(l) 1.96", "H34–H(l) 2.32", "Cu1–H(l) 2.67"], "structure_Å": "Cu1 0.00 0.00 1.55; C2 -0.65 -2.75 4.08; H3 -0.75 -1.73 4.49; H4 -1.12 -3.44 4.80; H5 0.42 -2.99 4.00; C6 -1.34 -2.84 2.72; H7 -1.38 -3.91 2.41; O8 -0.58 -2.13 1.74; C9 -2.77 -2.29 2.87; H10 -3.04 -2.33 3.95; H11 -2.76 -1.24 2.55; N12 -3.87 -2.98 2.14; C13 -5.12 -2.32 2.61; H14 -5.20 -2.42 3.71; H15 -5.98 -2.80 2.12; H16 -5.11 -1.26 2.33; C17 -3.96 -4.40 2.53; H18 -3.06 -4.96 2.23; H19 -4.82 -4.85 2.02; H20 -4.09 -4.49 3.63; C21 -3.53 1.74 3.35; H22 -3.59 2.51 4.14; H23 -3.81 0.77 3.79; H24 -4.25 1.99 2.56; C25 -2.12 1.66 2.77; H26 -1.85 2.65 2.34; O27 -2.06 0.68 1.75; C28 -1.11 1.31 3.86; H29 -1.41 0.35 4.31; H30 -1.13 2.08 4.66; N31 0.27 1.16 3.35; C32 0.81 2.47 2.94; H33 1.84 2.34 2.57; H34 0.82 3.17 3.80; H35 0.21 2.90 2.13; C36 1.13 0.62 4.41; H37 1.11 1.28 5.31; H38 0.80 -0.39 4.70; H39 2.17 0.57 4.05; Al(s) -1.75 0.85 -0.06; Al(s) 1.03 -0.01 -0.56; Al(s) -0.83 -2.29 -0.06; Al(s) -3.89 -2.87 -0.10; H(l) -3.08 4.04 1.72; H(l) 2.74 3.74 4.97; H(l) 1.88 -1.70 2.41"}, "notes": ["Cu(dmap)2* is bound differently on the clean face (Cu to 4 Al and 1 Cu; O to 1 Al; N to 1 Al; O to 2 Al), so the two faces' values are of unlike states."], "doubts": ["Some of these results are doubtful; see the notes after them."], "notes_on_the_results": {"doubts": ["Cu(dmap)2* on the clean face is 0.27 eV higher in rev-vdW-DF2 in the lowest pose found with no bond past the usual limit."]}, "run_times": ["a search for a fragment's layers with the learned potential PET-MAD (300 atoms): 11,188 s on 16 vCPUs (AMD EPYC).", "anneals by molecular dynamics, and relaxations with a learned potential, and not DFT (167 atoms): 135 s on one shared H100.", "relaxations with a learned potential, and not DFT, 2 runs (167 to 206 atoms): 2 to 3 s each on one shared H100.", "rev-vdW-DF2 relaxation of a slab in our DFT code, 10 runs (167 to 206 atoms): 254 to 893 s each on 16 vCPUs (AMD EPYC, Intel Xeon).", "rev-vdW-DF2 single point on a slab in our DFT code, with a search for lower electronic states, 3 runs (167 atoms): 53 to 248 s each on 16 vCPUs (AMD EPYC, Intel Xeon).", "a search for a fragment's poses with the learned potential PET-MAD (149 atoms): 1,717 s on 16 vCPUs (AMD EPYC).", "a search for a fragment's poses among spectators with the learned potential PET-MAD (206 atoms): 3,345 s on 16 vCPUs (Intel Xeon).", "a search for spectators' places around a held fragment with the learned potential PET-MAD (206 atoms): 520 s on 16 vCPUs (Intel Xeon).", "r²SCAN+rVV10 single point on a slab in our DFT code, with a search for lower electronic states, 2 runs (167 atoms): 332 to 399 s each on 16 vCPUs (AMD EPYC).", "optB88-vdW single point on a slab in our DFT code, with a search for lower electronic states, 2 runs (167 atoms): 127 to 390 s each on 16 vCPUs (AMD EPYC, Intel Xeon).", "RPBE single point on a slab in our DFT code, with a search for lower electronic states, 2 runs (167 atoms): 90 to 128 s each on 16 vCPUs (AMD EPYC, Intel Xeon).", "rev-vdW-DF2 single point on a slab in our DFT code, with a search for lower electronic states, 4 runs (167 to 206 atoms): 163 to 736 s each on 32 vCPUs (AMD EPYC, Intel Xeon).", "rev-vdW-DF2 force constants of an adsorbate by finite differences in our DFT code, 7 runs (206 atoms): 1,008 to 2,018 s each on 16 vCPUs (AMD EPYC, Intel Xeon).", "r²SCAN+rVV10 single point on a slab in our DFT code, with a search for lower electronic states, 2 runs (206 atoms): 154 to 438 s each on 32 vCPUs (AMD EPYC).", "optB88-vdW single point on a slab in our DFT code, with a search for lower electronic states, 2 runs (206 atoms): 69 to 193 s each on 32 vCPUs (AMD EPYC).", "RPBE single point on a slab in our DFT code, with a search for lower electronic states, 2 runs (206 atoms): 73 to 208 s each on 32 vCPUs (AMD EPYC, Intel Xeon).", "rev-vdW-DF2 relaxation with a molecule's height held in our DFT code, with the learned potential PET-MAD choosing the steps, 2 runs (206 atoms): 565 to 1,010 s each on 16 vCPUs (AMD EPYC).", "a run of our DFT code that needed more memory (167 atoms): 418 s on 16 vCPUs (Intel Xeon)."]}